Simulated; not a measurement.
{"material": "amorphous Fe₆₇B₂₁Co₁₂", "nominal_atomic_percent": {"B": 21.0, "Co": 12.0, "Fe": 67.0}, "how_its_cells_were_made": "The learned potential PET-OMat-S 1.0 cooled 4 melts of about 100 atoms (starting temperature 2500 to 2700 K) at 70 to 75 K/ps, with its pressure corrected to DFT's, to 45% of their starting temperature, and then to 300 K in a few ps. VASP, in r²SCAN at one k-point, with collinear spin from a ferromagnetic start, then relaxed each glass's atoms and volume at 0 K. So fast a quench leaves more disorder than a real glass has, and the composition may really crystallise or unmix.", "cell": "Number 3 of 4. One cell's values scatter about the glass's.", "atoms_in_the_cell": {"B": 20, "Co": 12, "Fe": 65}, "structure": {"method": "A learned potential's quench, relaxed in r²SCAN by VASP.", "cubic_cell_side_angstrom": 10.017, "positions_angstrom": {"B": [[2.21, 7.17, 3.55], [7.79, 2.23, 5.55], [4.85, 7.41, 9.09], [9.38, 2.75, 8.44], [2.06, 5.08, 0.85], [7.07, 9.41, 1.78], [9.8, 5.87, 5.71], [2.17, 1.17, 3.34], [4.62, 4.78, 4.04], [0.28, 7.52, 0.57], [9.39, 4.3, 3.03], [4.15, 1.65, 0.32], [1.41, 0.95, 7.13], [5.37, 2.88, 7.47], [7.36, 2.76, 1.33], [4.75, 2.14, 4.65], [6.67, 7.4, 4.26], [6.54, 9.54, 7.45], [7.66, 5.52, 8.19], [9.89, 0.8, 0.93]], "Co": [[8.02, 1.6, 9.7], [8.1, 8.83, 3.44], [6.3, 6.04, 9.82], [3.86, 0.34, 4.73], [2.77, 7.86, 9.09], [0.51, 8.4, 8.73], [2.99, 5.75, 5.07], [0.18, 7.74, 2.57], [9.93, 9.55, 6.77], [1.49, 0.56, 5.15], [5.32, 6.14, 5.59], [1.7, 2.83, 7.6]], "Fe": [[1.99, 1.55, 1.23], [0.25, 0.96, 8.95], [3.55, 1.58, 6.69], [4.6, 6.97, 3.51], [0.32, 2.38, 3.85], [3.05, 5.34, 2.71], [4.56, 9.19, 7.82], [1.37, 3.8, 2.3], [3.76, 3.08, 8.78], [8.26, 0.98, 2.2], [1.21, 3.62, 9.68], [4.11, 1.27, 2.54], [5.62, 3.13, 2.78], [8.49, 6.84, 9.75], [3.2, 8.16, 5.13], [2.71, 0.73, 8.88], [1.33, 4.08, 5.63], [6.56, 7.39, 7.77], [8.48, 4.24, 9.63], [3.98, 3.91, 6.14], [7.47, 3.38, 7.46], [6.44, 0.95, 3.98], [9.14, 7.08, 7.32], [2.98, 3.02, 3.98], [7.91, 2.88, 3.42], [2.54, 5.01, 7.71], [6.66, 5.3, 3.78], [0.49, 8.28, 4.85], [8.26, 9.07, 8.54], [5.95, 1.18, 6.26], [9.73, 4.7, 7.55], [5.89, 3.42, 9.93], [5.25, 5.23, 1.8], [8.05, 1.02, 7.37], [9.81, 2.2, 6.44], [2.69, 9.12, 2.84], [8.64, 6.53, 4.01], [7.84, 8.66, 5.87], [9.54, 2.82, 1.29], [3.57, 3.47, 1.19], [7.01, 7.23, 1.98], [9.98, 5.52, 1.36], [8.89, 0.6, 4.8], [6.31, 8.85, 9.91], [8.86, 9.04, 0.86], [7.65, 4.78, 1.74], [5.6, 1.16, 8.74], [3.92, 6.93, 7.24], [2.29, 9.13, 7.05], [7.57, 5.79, 6.12], [5.49, 4.98, 7.81], [1.41, 6.79, 6.6], [2.2, 7.09, 1.42], [8.86, 4.1, 5.14], [4.54, 7.39, 1.13], [1.37, 9.31, 0.68], [1.01, 6.07, 9.22], [0.37, 0.1, 2.86], [5.34, 9.09, 2.77], [5.5, 8.63, 5.6], [0.8, 5.64, 3.89], [6.17, 3.51, 5.34], [6.04, 1.11, 1.2], [3.75, 5.5, 9.75], [3.94, 9.58, 0.53]]}}, "density": {"method": "The volume that VASP's r²SCAN gave after the learned potential's quench.", "known_error": "Against 31 measured amorphous metals it was 3% high on average, and its root-mean-square error in a change was 9%.", "g_per_cm3": 7.52}}